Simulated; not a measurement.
{"formula": "NiPd2Sb4", "space_group": "C2/m", "property": "electric field gradients and quadrupole couplings", "method": {"name": "r²SCAN", "program": "our DFT code", "known_error": "In our tests on 74 crystals, 83 quadrupole couplings of various elements lay typically 10% from the measured ones, and within 25% four times in five, though small ones can be far off."}, "notes": ["The gradients are for atoms at rest. Vzz is the tensor's principal value of largest size. A coupling is the size of eQVzz/h, for the isotope's tabulated quadrupole moment Q (Stone, IAEA, INDC(NDS)-0833, 2021). A site's number counts its element's sites in the structure's order.", "Spin–orbit coupling is left out, which can move the gradients at and beside Sb. In our tests it moved some heavy elements' by next to nothing, and Bi's in Bi₂Se₃ by over half.", "The gradient at Pd is what is left of large parts that cancel. In our repeats of gradients over 0.3 × 10²¹ V/m² that passed our other checks, our DFT code's and VASP's sizes differed by over a quarter at 3 of 36 sites of Pd and 12 of 55 of Pt.", "The gradient at Ni is less sure than the known error says. In our repeats of gradients over 0.3 × 10²¹ V/m² that passed our other checks, our DFT code's and VASP's sizes differed by over a quarter at 17 of 48 sites of Ni and 12 of 44 of Ir, against 4% of all others."], "caution": "Some of these results are doubtful; see the notes after them.", "structure": {"cell": {"a": 12.537, "b": 3.992, "c": 6.849, "beta": 121.43}, "sites": [["Ni", "2a", 0, 0, 0], ["Pd", "4i", 0.2612, 0, 0.2774], ["Sb", "4i", 0.1056, 0, 0.4434], ["Sb", "4i", 0.379, 0, 0.0371]], "relaxed_in": "r²SCAN", "starting_structure": "a calculated one from the Alexandria database"}, "values": {"sites": {"Ni": {"Vzz_1e21_V_per_m2": -2.57, "asymmetry": 0.68, "isotope": "61Ni", "quadrupole_coupling_size_MHz": 10.1, "highest_NQR_line_MHz": 5.42}, "Pd": {"Vzz_1e21_V_per_m2": -2.65, "asymmetry": 0.49, "isotope": "105Pd", "quadrupole_coupling_size_MHz": 42.4, "highest_NQR_line_MHz": 12.2}, "Sb1": {"Vzz_1e21_V_per_m2": 5.26, "asymmetry": 0.17, "Vzz_axis": "at 89° to its shortest bond (to Ni)", "isotope": "121Sb", "quadrupole_coupling_size_MHz": 69.1, "highest_NQR_line_MHz": 20.6}, "Sb2": {"Vzz_1e21_V_per_m2": 11.1, "asymmetry": 0.01, "Vzz_axis": "at 70° to its shortest bond (to Ni)", "isotope": "121Sb", "quadrupole_coupling_size_MHz": 146, "highest_NQR_line_MHz": 43.7}}}, "ground_state": {"method": "r²SCAN", "program": "our DFT code", "energy_above_hull_meV_per_atom": 35, "magnetic_order": "none"}, "notes_on_the_results": {"notes": ["By Löwdin's projections, Sb1's p orbital along the axis of Vzz holds 1.05 electrons, and the two across it 1.12 each on average; Sb2's p orbital along the axis of Vzz holds 1.05 electrons, and the two across it 1.14 each on average. These counts move charge from anions to cations, so they compare only between sites with like neighbours, and to about 0.03 electron. In our tests an imbalance of under 0.2 electron followed the gradient poorly.", "At Ni and Pd, a coarser mesh of k-points may change the gradient by up to a quarter, or by 0.04 × 10²¹ V/m² where it is small."]}, "run_times": {"this_property": ["Our DFT code, r²SCAN single point with electric field gradients, 2 runs (7 atoms): 18 s (1,296 k-points) and 33 s (2,700 k-points) on 16 vCPUs (AMD EPYC).", "Our DFT code, r²SCAN single point (7 atoms, 648 k-points): 14 s on 16 vCPUs (AMD EPYC).", "Together these used 17 vCPU-minutes."]}}